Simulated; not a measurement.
{"material": "ZrO2 with Sc on 6.25% of the cation sites and Ta on 6.25% of the cation sites, stress-free", "series": ["Fluorite oxides with 2 Sc on cation sites and 2 Ta on cation sites, in a cell of 32 formula units, stress-free: the host changes", "ZrO2 with 2 X on cation sites and 2 Ta on cation sites, in a cell of 32 formula units, stress-free: the element X changes", "ZrO2 with 2 Sc on cation sites and 2 X on cation sites, in a cell of 32 formula units, stress-free: the element X changes", "ZrO2 with n Sc on cation sites and n Ta on cation sites, in a cell of 32 formula units, stress-free: the number n changes"], "method": "Plane-wave PAW DFT in our DFT code, with static nuclei, in a neutral periodic cell of 32 formula units, Zr28Sc2Ta2O64. Structures were searched with the learned potential PET-MAD, which also proposed the steps, and relaxed on r²SCAN+rVV10's forces at the k-point (¼, ¼, ¼). Values in r²SCAN, PBEsol and LDA are each relaxed again in that functional, on its own lattice, and HSE06's are single points on the r²SCAN+rVV10 structures. Energies, gaps and charges are taken on four k-points that include Γ, after a search for lower electronic states, which also tries spin in the main method, and in the others if the gap is narrow. A gap is between the last filled and the first empty level there, a defect's included. The smooth cutoff is centred at 570 eV, or 510 eV in HSE06. The cell's edges are free and its angles held, but for the monoclinic phase's own. The polar phase's long axis is a, its polar and spacer layers alternate along b, and its polar axis is c. Space groups are those of the pure oxides. Each phase was tested for a plateau by relaxing its atoms further, towards 0.001 eV/Å, and then its cell if they moved, and any fall of over 0.5 meV per formula unit was kept. The cations are in one fixed quasi-random arrangement. Coordinations are Hoppe's effective ones, with their weighted bond lengths. The search for the tetragonal phase leans against forms in which Hf and Zr lose their eighth bond, and of two searches for a sevenfold phase, one that keeps it whole is preferred to one that half collapses. Two cells' levels are lined up by the mean electrostatic potential at their O atoms. There is no vibrational, surface or interface energy.", "known_errors": ["The checks against measurements give mean differences, for r²SCAN+rVV10 unless another method is named. Our marks were set beforehand. A value's is in brackets, and changes between compositions or stresses have to be within 50% of their size, with 80% going the right way.", "The polar phase's lattice constants, against measured ones of HfO2 with Ce, Y or Zr and of ZrO2: 0.6% off on 16 values (mark 1%). This met our marks.", "The HSE06 gap, against a film of Hf0.5Zr0.5O2: 6% too high on 1 value (mark 10%). This met our marks.", "The tetragonal phase's energy over the monoclinic's at 0 K, against the heats of that change in hot HfO2 and ZrO2: 28% too high on 2 values (mark 30%); the change is 98% off. This missed our marks.", "Whether the dopants with which one lab found a high remanent polarisation (Y, La, Sr, Ba, Nd, Sm and Er) favour polar over monoclinic HfO2, at 6.25%, more than those with a low one (Al, Ga, In, Mg, Co and Ni): 42 of 42 pairs go the right way. This met our marks. The order within either group wasn't tested.", "Which way HfO2's phases move with more Y, Sr, Ba, Mg or Ce, against experiment: 5 of 6 go the right way. This met our marks. The wrong one is Mg's.", "Other dopants weren't checked, nor the effects of vacancies or strain.", "VASP's r²SCAN+rVV10 differs by 6% on 23 energies (of 36 meV per formula unit on average).", "In undoped crystals, on 33 energies (of 47 meV per formula unit on average), the differences from the RPA are 6% for r²SCAN+rVV10, 33% for r²SCAN, 13% for PBEsol, 35% for LDA and 50% for HSE06.", "A doped cell's stress-free phases are searched twice, the second time harder. So a lower form may remain.", "Another quasi-random arrangement of the dopants changed 84 energies between phases by 24% on average, and 28 meV per formula unit at most."], "doubts": ["Some of these results are doubtful; see the notes after them."], "energy_over_the_polar_phase_meV_per_formula_unit": {"monoclinic (P2₁/c)": {"r²SCAN+rVV10": -35.4, "r²SCAN": -51.3, "PBEsol": -53.8, "LDA": -41.0, "HSE06": -62.8, "methods_agree_on_the_sign": "yes"}, "antipolar orthorhombic (Pbca)": {"r²SCAN+rVV10": -12.9, "r²SCAN": -8.8, "PBEsol": -10.4, "LDA": -12.5, "HSE06": -6.2, "methods_agree_on_the_sign": "yes"}, "tetragonal (P4₂/nmc)": {"r²SCAN+rVV10": 33.3, "r²SCAN": 35.0, "PBEsol": 32.7, "LDA": 20.9, "HSE06": 36.4, "methods_agree_on_the_sign": "yes"}, "non-polar orthorhombic (Pbcn)": {"r²SCAN+rVV10": 89.6, "r²SCAN": 51.9, "PBEsol": 88.9, "HSE06": 26.9, "methods_agree_on_the_sign": "yes among these, but there is no value in LDA"}}, "lowest_of_these": {"r²SCAN+rVV10": "monoclinic", "r²SCAN": "monoclinic", "PBEsol": "monoclinic", "LDA": "monoclinic", "HSE06": "monoclinic"}, "r²SCAN+rVV10_over_the_polar_phase_in_two_other_quasi_random_arrangements_searched_once_meV_per_formula_unit": [{"monoclinic": -38.6, "antipolar": -14.0, "tetragonal": 24.6}, {"monoclinic": -36.0, "antipolar": -14.2, "tetragonal": 34.2, "Pbcn": 87.9}], "changes": {"from": "ZrO2, stress-free", "the monoclinic (P2₁/c) phase's energy over the polar phase's, in meV per formula unit": {"r²SCAN+rVV10": -1.2, "r²SCAN": -0.9, "PBEsol": -1.1, "LDA": -1.5, "HSE06": -0.1, "methods_agree_on_the_sign": "too close to tell"}, "the antipolar orthorhombic (Pbca) phase's energy over the polar phase's, in meV per formula unit": {"r²SCAN+rVV10": 0.9, "r²SCAN": 1.2, "PBEsol": 0.8, "LDA": 0.7, "HSE06": 1.2, "methods_agree_on_the_sign": "too close to tell"}, "the tetragonal (P4₂/nmc) phase's energy over the polar phase's, in meV per formula unit": {"r²SCAN+rVV10": 6.5, "r²SCAN": 4.6, "PBEsol": 6.7, "LDA": 10.8, "HSE06": 4.7, "methods_agree_on_the_sign": "yes"}, "the polar phase's gap, in eV": {"r²SCAN+rVV10": -0.25, "r²SCAN": -0.23, "PBEsol": -0.22, "LDA": -0.26, "HSE06": -0.25, "methods_agree_on_the_sign": "yes"}, "the polar phase's last filled and first empty levels, in eV": {"HSE06": [0.04, -0.2]}}, "phases": {"polar orthorhombic (Pca2₁)": {"search": "PET-MAD relaxed 51 starts, of which 51 kept this phase, and r²SCAN+rVV10 refined 2.", "r²SCAN+rVV10": {"a_b_c_A": [5.258, 5.044, 5.07], "volume_per_cation_site_A3": 33.61, "by_element": {"Sc": {"coordination": 6.6, "bond_A": 2.157, "bader_charge_e": 2.13}, "Zr": {"coordination": 6.7, "bond_A": 2.144, "bader_charge_e": 2.69}, "Ta": {"coordination": 6.6, "bond_A": 2.044, "bader_charge_e": 3.04}, "O": {"coordination": 3.4, "bond_A": 2.135, "bader_charge_e": -1.34}}, "mean_anion_shifts_from_fluorite_A": {"tetragonal_along_a": 0.358, "polar_along_c": 0.286, "antipolar_along_c": 0.281}, "rms_shift_from_the_pure_phase_A": 0.05}, "r²SCAN": {"a_b_c_A": [5.274, 5.055, 5.084]}, "PBEsol": {"a_b_c_A": [5.245, 5.035, 5.058]}, "LDA": {"a_b_c_A": [5.2, 4.999, 5.018]}, "gap_eV": {"r²SCAN+rVV10": 4.15, "r²SCAN": 4.17, "PBEsol": 3.65, "LDA": 3.64, "HSE06": 5.27}}, "monoclinic (P2₁/c)": {"search": "PET-MAD relaxed 51 starts, of which 51 kept this phase, and r²SCAN+rVV10 refined 2.", "r²SCAN+rVV10": {"a_b_c_A": [5.276, 5.112, 5.215], "angles_deg": [90.0, 90.0, 99.2], "volume_per_cation_site_A3": 34.72, "by_element": {"Sc": {"coordination": 6.5, "bond_A": 2.15, "bader_charge_e": 2.13}, "Zr": {"coordination": 6.7, "bond_A": 2.14, "bader_charge_e": 2.68}, "Ta": {"coordination": 6.7, "bond_A": 2.046, "bader_charge_e": 3.04}, "O": {"coordination": 3.4, "bond_A": 2.134, "bader_charge_e": -1.33}}}, "r²SCAN": {"a_b_c_A": [5.316, 5.137, 5.208], "angles_deg": [90.0, 90.0, 99.4]}, "PBEsol": {"a_b_c_A": [5.282, 5.113, 5.195], "angles_deg": [90.0, 90.0, 99.6]}, "LDA": {"a_b_c_A": [5.226, 5.069, 5.165], "angles_deg": [90.0, 90.0, 99.5]}, "gap_eV": {"r²SCAN+rVV10": 4.01, "r²SCAN": 4.0, "PBEsol": 3.47, "LDA": 3.48, "HSE06": 5.09}, "last_filled_and_first_empty_levels'_shifts_from_the_polar_phase_eV": {"HSE06": [0.0, -0.18]}}, "antipolar orthorhombic (Pbca)": {"search": "PET-MAD relaxed 51 starts, of which 51 kept this phase, and r²SCAN+rVV10 refined 2.", "r²SCAN+rVV10": {"a_b_c_A": [5.245, 5.016, 5.07], "volume_per_cation_site_A3": 33.35, "by_element": {"Sc": {"coordination": 6.8, "bond_A": 2.167, "bader_charge_e": 2.14}, "Zr": {"coordination": 6.8, "bond_A": 2.147, "bader_charge_e": 2.69}, "Ta": {"coordination": 6.8, "bond_A": 2.051, "bader_charge_e": 3.04}, "O": {"coordination": 3.4, "bond_A": 2.138, "bader_charge_e": -1.34}}}, "r²SCAN": {"a_b_c_A": [5.254, 5.029, 5.085]}, "PBEsol": {"a_b_c_A": [5.234, 5.006, 5.059]}, "LDA": {"a_b_c_A": [5.196, 4.97, 5.018]}, "gap_eV": {"r²SCAN+rVV10": 4.12, "r²SCAN": 4.11, "PBEsol": 3.6, "LDA": 3.61, "HSE06": 5.24}, "last_filled_and_first_empty_levels'_shifts_from_the_polar_phase_eV": {"HSE06": [-0.13, -0.16]}}, "tetragonal (P4₂/nmc)": {"search": "PET-MAD relaxed 51 starts, of which 51 kept this phase, and r²SCAN+rVV10 refined 2.", "r²SCAN+rVV10": {"a_b_c_A": [5.199, 5.073, 5.071], "volume_per_cation_site_A3": 33.44, "by_element": {"Sc": {"coordination": 6.3, "bond_A": 2.158, "bader_charge_e": 2.14}, "Zr": {"coordination": 6.6, "bond_A": 2.15, "bader_charge_e": 2.7}, "Ta": {"coordination": 5.4, "bond_A": 1.994, "bader_charge_e": 3.02}, "O": {"coordination": 3.2, "bond_A": 2.138, "bader_charge_e": -1.34}}, "rms_shift_from_the_pure_phase_A": 0.11, "share_of_Hf_and_Zr_with_eight_bonds_of_those_that_vacancies_allow": 1}, "r²SCAN": {"a_b_c_A": [5.225, 5.083, 5.082]}, "PBEsol": {"a_b_c_A": [5.179, 5.062, 5.059]}, "LDA": {"a_b_c_A": [5.11, 5.025, 5.02]}, "gap_eV": {"r²SCAN+rVV10": 4.39, "r²SCAN": 4.41, "PBEsol": 3.86, "LDA": 3.8, "HSE06": 5.53}, "last_filled_and_first_empty_levels'_shifts_from_the_polar_phase_eV": {"HSE06": [-0.16, 0.09]}}, "non-polar orthorhombic (Pbcn)": {"search": "PET-MAD relaxed 51 starts, of which 51 kept this phase, and r²SCAN+rVV10 refined 2.", "r²SCAN+rVV10": {"a_b_c_A": [5.638, 4.99, 5.183], "volume_per_cation_site_A3": 36.45, "by_element": {"Sc": {"coordination": 5.9, "bond_A": 2.107, "bader_charge_e": 2.14}, "Zr": {"coordination": 5.7, "bond_A": 2.094, "bader_charge_e": 2.7}, "Ta": {"coordination": 5.7, "bond_A": 1.984, "bader_charge_e": 3.05}, "O": {"coordination": 2.8, "bond_A": 2.085, "bader_charge_e": -1.34}}}, "r²SCAN": {"a_b_c_A": [5.717, 4.966, 5.221]}, "PBEsol": {"a_b_c_A": [5.676, 4.959, 5.19]}, "gap_eV": {"r²SCAN+rVV10": 4.67, "r²SCAN": 4.69, "PBEsol": 4.18, "HSE06": 5.8}, "last_filled_and_first_empty_levels'_shifts_from_the_polar_phase_eV": {"HSE06": [-0.34, 0.18]}}}, "r²SCAN+rVV10_structure_of_the_polar_phase": {"cell_A": [[10.516, 0.0, 0.0], [0.0, 10.088, 0.0], [0.0, 0.0, 10.139]], "fractional_positions": {"Sc": "0.0164 0.0090 0.0018; 0.5189 0.5045 0.5022", "Zr": "0.0166 0.0089 0.4991; 0.9842 0.2396 0.2485; 0.9861 0.2389 0.7504; 0.0144 0.5089 0.0008; 0.0137 0.5080 0.4998; 0.9844 0.7446 0.2514; 0.9828 0.7435 0.7525; 0.2337 0.0093 0.2470; 0.2334 0.0087 0.7513; 0.2630 0.2399 0.9973; 0.2676 0.2423 0.4984; 0.2341 0.5074 0.7501; 0.2660 0.7447 0.9970; 0.2649 0.7402 0.5001; 0.5143 0.0089 0.0017; 0.5144 0.0072 0.4983; 0.4861 0.2447 0.2545; 0.4853 0.2411 0.7494; 0.5155 0.5082 0.9987; 0.4854 0.7390 0.2505; 0.7353 0.0100 0.2488; 0.7374 0.0085 0.7538; 0.7665 0.2411 0.0006; 0.7652 0.2419 0.5012; 0.7332 0.5099 0.2511; 0.7331 0.5079 0.7487; 0.7680 0.7449 0.0002; 0.7630 0.7404 0.4996", "Ta": "0.2334 0.5104 0.2496; 0.4837 0.7377 0.7459", "O": "0.1338 0.1484 0.1264; 0.1177 0.1443 0.3751; 0.1345 0.1432 0.6244; 0.1200 0.1463 0.8740; 0.0701 0.4160 0.1874; 0.1870 0.4131 0.4218; 0.0676 0.4087 0.6783; 0.1846 0.4123 0.9316; 0.1414 0.6402 0.1294; 0.1163 0.6413 0.3734; 0.1350 0.6422 0.6252; 0.1153 0.6443 0.8774; 0.0686 0.9090 0.1824; 0.1852 0.9083 0.4296; 0.0695 0.9074 0.6777; 0.1851 0.9098 0.9291; 0.3832 0.1141 0.1265; 0.3668 0.1029 0.3758; 0.3840 0.1032 0.6261; 0.3671 0.1044 0.8766; 0.3124 0.3519 0.1864; 0.4342 0.3367 0.4329; 0.3161 0.3398 0.6804; 0.4319 0.3407 0.9309; 0.3800 0.6010 0.1268; 0.3570 0.6039 0.3697; 0.3892 0.6100 0.6266; 0.3685 0.6093 0.8715; 0.3212 0.8437 0.1731; 0.4337 0.8365 0.4310; 0.3212 0.8346 0.6861; 0.4385 0.8370 0.9210; 0.6336 0.1451 0.1263; 0.6162 0.1434 0.3760; 0.6340 0.1373 0.6267; 0.6147 0.1449 0.8770; 0.5660 0.4102 0.1789; 0.6853 0.4080 0.4287; 0.5686 0.4077 0.6827; 0.6841 0.4135 0.9319; 0.6324 0.6446 0.1229; 0.6162 0.6445 0.3751; 0.6290 0.6490 0.6292; 0.6106 0.6496 0.8706; 0.5653 0.9104 0.1824; 0.6835 0.9109 0.4333; 0.5623 0.8986 0.6856; 0.6840 0.9139 0.9353; 0.8825 0.1061 0.1253; 0.8670 0.1063 0.3753; 0.8854 0.1040 0.6257; 0.8647 0.1097 0.8738; 0.8195 0.3430 0.1799; 0.9362 0.3380 0.4323; 0.8171 0.3394 0.6813; 0.9361 0.3406 0.9322; 0.8863 0.6087 0.1260; 0.8660 0.6050 0.3763; 0.8823 0.6057 0.6258; 0.8642 0.6052 0.8763; 0.8150 0.8391 0.1833; 0.9335 0.8389 0.4319; 0.8148 0.8400 0.6815; 0.9322 0.8411 0.9290"}}, "notes_on_the_results": {"doubts": ["In LDA, the Pbcn phase relaxed to a structure nearer to the tetragonal phase. It ended 0.10 Å rms from the pure tetragonal phase, with 0 atoms over 0.7 Å from its sites, and 6% of the way to the polar phase."]}, "run_times": ["one phase's search with PET-MAD, and its r²SCAN+rVV10 relaxations in our DFT code, 20 runs (96 atoms): 99 to 613 s each on 8 vCPUs (AMD EPYC, Intel Xeon).", "tighter r²SCAN+rVV10 relaxations of the phases in our DFT code, 14 runs (96 atoms): 40 to 160 s each on 8 vCPUs (AMD EPYC, Intel Xeon).", "r²SCAN+rVV10 single points in our DFT code, with a search for lower electronic states and Bader charges (96 atoms): 1,195 s on 8 vCPUs (AMD EPYC).", "the phases, bands and saddle relaxed again in r²SCAN, in our DFT code, with steps from PET-MAD (96 atoms): 1,277 s on 8 vCPUs (AMD EPYC).", "tighter r²SCAN relaxations of the phases in our DFT code (96 atoms): 349 s on 8 vCPUs (AMD EPYC).", "r²SCAN single points in our DFT code, with a search for lower electronic states (96 atoms): 990 s on 8 vCPUs (Intel Xeon).", "the phases, bands and saddle relaxed again in PBEsol, in our DFT code, with steps from PET-MAD (96 atoms): 827 s on 8 vCPUs (AMD EPYC).", "tighter PBEsol relaxations of the phases in our DFT code (96 atoms): 347 s on 8 vCPUs (Intel Xeon).", "PBEsol single points in our DFT code, with a search for lower electronic states (96 atoms): 423 s on 8 vCPUs (Intel Xeon).", "the phases, bands and saddle relaxed again in LDA, in our DFT code, with steps from PET-MAD (96 atoms): 1,852 s on 8 vCPUs (AMD EPYC).", "tighter LDA relaxations of the phases in our DFT code (96 atoms): 185 s on 8 vCPUs (AMD EPYC).", "LDA single points in our DFT code, with a search for lower electronic states (96 atoms): 204 s on 8 vCPUs (Intel Xeon).", "HSE06 single points in our DFT code, with a search for lower electronic states, 2 runs (96 atoms): 64 to 70 s each on one H100.", "r²SCAN+rVV10 single points in our DFT code, with a search for lower electronic states, 2 runs (96 atoms): 125 to 167 s each on 16 vCPUs (Intel Xeon 6975P-C).", "r²SCAN+rVV10 single points in our DFT code, with a search for lower electronic states (96 atoms): 146 s on 8 vCPUs (AMD EPYC)."]}